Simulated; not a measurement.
{"formula": "Al2Si2O5(OH)4", "space_group": "P1", "property": "piezoelectric response", "method": {"name": "r²SCAN+rVV10, from the Berry phases and stresses of strained cells, the Born charges and the vibrations at Γ, at 0 K, with the response to a field in r²SCAN", "program": "dft", "known_error": "In our tests of r²SCAN on three crystals like wurtzite, d₃₃ was 2 to 20% from the measured one, and a soft crystal's coefficients, or those whose electrons' and atoms' parts largely cancel, can be much further off."}, "notes": ["The H nuclei's zero-point motion is left out, and can change the response greatly where a hydrogen bond is short or a group of atoms turns easily.", "The coefficients are the independent ones of one domain, in Voigt's notation, with x along a and y in the plane of a and b. e is for a held strain, and d for a free crystal. Both change sign in the inverted crystal.", "The remaining notes are on the crystal's structure and ground state.", "The gap in r²SCAN+rVV10 is typically 20 to 30% too narrow, by our tests."], "caution": "Some of these results are doubtful; see the notes after them.", "values": {"largest_longitudinal_e_C_per_m2": 0.77, "largest_longitudinal_d_pC_per_N": null, "largest_shear_d_pC_per_N": null, "size_of_hydrostatic_d_pC_per_N": 5.2, "largest_longitudinal_g_mV_m_per_N": null, "largest_thickness_coupling_k2_percent": 10.5, "largest_shear_thickness_coupling_k2_percent": null, "largest_clamped_film_e31f_C_per_m2": 0.67, "largest_harvesting_figure_GPa": null, "e_C_per_m2": {"e11": -0.19, "e12": 0.19, "e13": -0.03, "e14": 0.01, "e15": 0.09, "e16": 0.05, "e21": -0.08, "e22": 0.03, "e23": 0.01, "e24": 0.1, "e25": -0.04, "e26": 0.11, "e31": -0.18, "e32": -0.27, "e33": -0.73, "e34": -0.21, "e35": 0.06, "e36": 0.07}, "d_pC_per_N": null}, "structure": {"cell": {"a": 5.142, "b": 5.141, "c": 7.338, "alpha": 74.44, "beta": 84.5, "gamma": 60.2}, "sites": [["Al", "1a", 0, 0, 0], ["Al", "1a", 0.3291, 0.3293, 0.0018], ["H", "1a", 0.3462, 0.5685, 0.2603], ["H", "1a", 0.4642, 0.9179, 0.8512], ["H", "1a", 0.6849, 0.8898, 0.2617], ["H", "1a", 0.9601, 0.2766, 0.2491], ["Si", "1a", 0.0055, 0.8013, 0.6126], ["Si", "1a", 0.6626, 0.4582, 0.6145], ["O", "1a", 0.0407, 0.7251, 0.8386], ["O", "1a", 0.056, 0.2261, 0.1351], ["O", "1a", 0.2767, 0.1065, 0.848], ["O", "1a", 0.2909, 0.6099, 0.1299], ["O", "1a", 0.3264, 0.6326, 0.5183], ["O", "1a", 0.6609, 0.3451, 0.8401], ["O", "1a", 0.6753, 0.992, 0.13], ["O", "1a", 0.785, 0.703, 0.5422], ["O", "1a", 0.8609, 0.1721, 0.518]], "relaxed_in": "r²SCAN+rVV10", "starting_structure": "a measured one from the Crystallography Open Database"}, "ground_state": {"method": "r²SCAN+rVV10", "program": "dft", "energy_above_hull_meV_per_atom": 10, "magnetic_order": "none"}, "notes_on_the_results": {"notes": ["Elastic constants, with the atoms free and no field: C₁₁ = 183, C₁₂ = 55.6, C₁₃ = 20.5, C₂₂ = 176, C₂₃ = 20.4, C₃₃ = 113, C₄₄ = 7.9, C₅₅ = 7.8 and C₆₆ = 66.8 GPa, among others.", "The longitudinal e is largest in size along (x, y, z) = (−0.05, 0.19, 0.98), at −0.77 C/m². Of that, −0.19 comes from the electrons with the atoms held, and −0.58 from the atoms' shifts, to which the vibration at 467 cm⁻¹ (70% O and 15% Al, by kinetic energy) gives −0.36.", "A plate's most nearly longitudinal thickness vibration has a coupling k² of up to 10.5%, with the plate's normal along (x, y, z) = (−0.05, 0.22, 0.97). Along it, the static permittivity with the cell held is 5.0, and the stiffness against stretching is 110 GPa. A shear thickness vibration's k² is too unsure to count as a result, since a small error in the forces would change it by more than a quarter.", "In a film that its substrate holds in the plane, the transverse coefficient e₃₁,f, which is the charge on its faces for a stretch in the plane, is up to 0.67 C/m² in size, with the film's normal along (x, y, z) = (0.05, −0.23, 0.97). With that normal, e₃₁,f is −0.67 C/m² for a stretch along (x, y, z) = (−0.33, 0.91, 0.24), against −0.12 for one across that. Of the −0.67, −0.06 comes from the electrons with the atoms held, and −0.61 from the atoms' shifts, to which the vibration at 126 cm⁻¹ (68% O, 18% Si and 14% Al, by kinetic energy) gives −0.52. Its square over the permittivity is too unsure to count as a result, since a small error in the forces would change that by more than a quarter.", "The strain coefficients d are too unsure to count one by one, since together they would change by more than a quarter with C₁₁, C₂₂, … C₆₆ each 1 GPa stiffer and the vibrations stiffer by their likely error. Most of that change comes from the vibrations, the lowest of which is at 126 cm⁻¹. So stiffened, the largest longitudinal d would be 8.4 pC/N, a plate's largest voltage coefficient g would be 169 mV m/N and the largest shear coefficient would be 18.1 pC/N. The hydrostatic coefficient, which is the polarisation that an equal pressure on all sides gives, is less sensitive, and is 5.2 pC/N in size.", "Those oversensitive figures came out as follows: the shear k² 7.0%, e₃₁,f²/ε 8.5 GPa, the largest longitudinal d 15.3 pC/N, a plate's largest g 246.4 mV m/N and the largest shear coefficient 30.9 pC/N."]}, "run_times": {"this_property": ["r²SCAN+rVV10 finite-difference Γ-point phonons with their ground state (17 atoms, 75 k-points): 3.3 min on 16 vCPUs (AMD EPYC).", "r²SCAN DFPT permittivity and Born charges with their ground state (17 atoms, 75 k-points, further k-points of its own for the field's response): 11 s on 16 vCPUs (AMD EPYC).", "r²SCAN+rVV10 single point with Berry-phase polarisation, 13 runs (17 atoms, 100 k-points): 5 to 10 s each on 16 vCPUs, summing to 1.7 min.", "Together these used 82 vCPU-minutes."]}}